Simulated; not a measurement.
{"material": "ErBi on Si(110)", "family": "metallic compounds on silicon and germanium", "design": {"semiconductor": "Si", "face": "(110)", "contact": "ErBi"}, "name": "ErBi on Si(110)", "semiconductor": "Si", "semiconductor_face": "(110)", "contact": "ErBi", "contact_structure": "relaxed from COD 1539423", "contact_space_group": "Fm-3m", "spin": "none, so any magnetic order is left out", "terminating_element": null, "segregated_element": null, "method": "Periodic cells of alternating semiconductor and contact, each with two interfaces and its own orientation of the contact, which takes the strain. The learned potential PET-MAD chose each cell's endings and arrangement. Our DFT code then relaxed all but the semiconductor's middle in r²SCAN (PAW, 480 eV). A barrier joins r²SCAN's Fermi level to the bulk's HSE06 band edges through the electrostatic potential in that middle, with spin–orbit coupling in the valence edge. It and the interface energy are means of the cell's two interfaces. The interface energy is against the bulk semiconductor and the strained contact, whose strain energy is the learned potential's, at the chemical potentials given, which are in the middle of any range that is left free, and against the pure element for any added atoms. That with no reservoir has each cell at the potentials that favour it least, of those that the two crystals allow. A relaxation has settled once its forces are under 0.12 eV/Å and the next step promises under 0.03 eV, or once they are under 0.35 eV/Å and two steps have gained under 0.03 eV.", "check_against_measurements": {"summary": "This method failed its comparison with measurements on such contacts. Against published barriers of 12 compound contacts on Si and Ge, half of them sputtered nitrides and most with one reading, it was 0.30 eV off (root mean square). The difference between two contacts was 0.36 eV off, which is worse than the 0.26 eV of predicting none, and had the right sign in only 7 of 18 pairs that differ by 0.2 eV or more. Three of the nitrides, including the worst miss, had an amorphous layer at the interface, which the calculation lacks, but it fails without them too. SiGe and interface energies are unchecked. So these values are this method's, and aren't known to be a real contact's.", "properties": {}}, "known_limit": "Where our DFT code holds a lanthanide's 4f shell in the core, it uses pslibrary's PAW files with an added f projector. That projector was set by agreement with VASP, so a repeat in VASP isn't wholly independent.", "notes": ["the 4f electrons of Er are held in the core, as for a trivalent atom", "every interface is clean and at 0 K; the search lets the outer 3 to 4 Å of each crystal mix, which for a reactive metal can take up most or all of the contact, as that may be only 11 Å thick", "the search is short and can miss the lowest arrangement, and the barriers have no image lowering or band bending", "the k-mesh is shifted to leave out the zone's centre, so states at a band's very edge aren't sampled; a negative barrier means that the Fermi level lies in the band, and its size is rough", "VASP supplied the band edges' small steps from the k-mesh to the true extrema, and the spin–orbit shift", "the learned potential was given Y in place of Er"], "caution": "Some of these results are doubtful; see the notes after them.", "electron_barrier_eV": 0.65, "hole_barrier_eV": 0.47, "hse06_band_gap_eV": 1.12, "interface_energy_J_per_m2": 0.88, "interface_energy_with_no_reservoir_J_per_m2": 1.43, "values_are": "means over the cells", "cells_without_a_result": 0, "barrier_standard_error_eV": 0.12, "barrier_standard_error_is": "from the difference between a cell's two interfaces", "chemical_potentials_against_the_elements_eV": {"Si": 0.0, "Er": -1.06, "Bi": -1.06}, "cells": [{"contact_face": "(111)", "contact_strains_percent": [0.5, -1.6], "area_angstrom2": 83.7, "formula": "Bi15Er21Si100", "electron_barrier_eV": 0.5, "hole_barrier_eV": 0.62, "interface_energy_J_per_m2": 0.8, "rough_electron_barriers_at_the_semiconductors_upper_and_lower_faces_from_the_field_in_its_middle_eV": [0.85, 0.16], "k_mesh": [4, 4, 1], "largest_force_eV_per_angstrom": 0.038, "relaxation_settled": true, "thickest_mixed_layer_angstrom": 0.8, "contact_atoms": 36, "contact_atoms_over_3.6_angstrom_from_the_semiconductors": 24, "structure_from_the_learned_potential": {"lattice_angstrom": [[-7.693, 0.0, 0.0], [-3.846, -10.879, 0.0], [3.24, 3.664, 37.445]], "species": ["Bi", "Bi", "Bi", "Bi", "Bi", "Er", "Er", "Er", "Er", "Er", "Si", "Si", "Si", "Er", "Si", "Si", "Si", "Si", "Si", "Si", "Si", "Si", "Si", "Si", "Si", "Si", "Si", "Si", "Si", "Si", "Si", "Si", "Si", "Si", "Si", "Si", "Si", "Si", "Si", "Si", "Si", "Si", "Si", "Si", "Si", "Si", "Si", "Si", "Si", "Si", "Si", "Si", "Si", "Si", "Si", "Si", "Si", "Si", "Si", "Si", "Si", "Si", "Si", "Si", "Si", "Si", "Si", "Si", "Si", "Si", "Si", "Si", "Si", "Si", "Si", "Si", "Si", "Si", "Si", "Si", "Si", "Si", "Si", "Si", "Si", "Si", "Si", "Si", "Si", "Si", "Si", "Si", "Si", "Si", "Si", "Si", "Si", "Si", "Si", "Si", "Si", "Si", "Si", "Si", "Si", "Si", "Si", "Si", "Si", "Si", "Si", "Er", "Er", "Er", "Er", "Er", "Bi", "Bi", "Bi", "Bi", "Bi", "Er", "Er", "Er", "Er", "Er", "Bi", "Bi", "Bi", "Bi", "Bi", "Er", "Er", "Er", "Er", "Er"], "cartesian_positions_angstrom": [[-2.028, -3.821, -14.343], [-9.8, -8.158, -14.339], [-6.126, -6.006, -14.273], [-6.089, -10.149, -14.18], [-5.886, -1.515, -13.933], [-3.496, -6.004, -12.696], [-3.056, -1.699, -12.439], [-11.334, -10.011, -12.342], [-7.288, -3.891, -12.304], [-7.589, -8.073, -12.125], [-5.013, -7.741, -11.084], [-0.692, -1.638, -10.944], [-4.013, -3.913, -10.832], [-5.66, -1.605, -10.184], [-8.029, -5.587, -10.008], [-1.796, -3.57, -9.91], [-7.439, -10.8, -9.865], [-9.486, -9.447, -9.885], [-4.334, -5.964, -9.7], [-6.02, -4.358, -9.488], [-5.655, -9.318, -9.488], [-3.869, -10.795, -9.38], [-7.8, -6.732, -7.846], [-3.773, -1.312, -7.795], [-9.614, -8.248, -7.798], [-1.873, -2.685, -7.721], [-5.732, -2.808, -7.627], [-3.795, -6.846, -7.629], [-7.621, -1.376, -7.558], [-5.823, -8.041, -7.571], [-9.594, -9.506, -5.794], [-5.807, -9.524, -5.751], [-5.76, -4.137, -5.721], [-1.911, -4.051, -5.794], [-7.727, -5.453, -5.827], [-3.8, -5.433, -5.763], [-3.866, -0.027, -5.798], [0.016, 0.05, -5.712], [-7.693, -6.8, -3.846], [-3.846, -6.8, -3.846], [-3.846, -1.36, -3.846], [-7.693, -1.36, -3.846], [-5.77, -2.72, -3.846], [-1.923, -2.72, -3.846], [-5.77, -8.159, -3.846], [-9.616, -8.159, -3.846], [-5.77, -4.08, -1.923], [-1.923, -4.08, -1.923], [-5.77, -9.519, -1.923], [-9.616, -9.519, -1.923], [-3.846, 0.0, -1.923], [0.0, 0.0, -1.923], [-3.846, -5.44, -1.923], [-7.693, -5.44, -1.923], [-3.846, -1.36, 0.0], [-7.693, -1.36, 0.0], [-3.846, -6.8, 0.0], [-7.693, -6.8, 0.0], [-5.77, -8.159, 0.0], [-9.616, -8.159, 0.0], [-1.923, -2.72, 0.0], [-5.77, -2.72, 0.0], [-5.77, -9.519, 1.923], [-9.616, -9.519, 1.923], [-1.923, -4.08, 1.923], [-5.77, -4.08, 1.923], [-3.846, -5.44, 1.923], [-7.693, -5.44, 1.923], [0.0, 0.0, 1.923], [-3.846, 0.0, 1.923], [-3.846, -6.8, 3.846], [-7.693, -6.8, 3.846], [-7.693, -1.36, 3.846], [-3.846, -1.36, 3.846], [-1.923, -2.72, 3.846], [-5.77, -2.72, 3.846], [-9.616, -8.159, 3.846], [-5.77, -8.159, 3.846], [-1.93, -4.068, 5.792], [-5.767, -4.087, 5.75], [-9.628, -9.528, 5.781], [-5.766, -9.515, 5.784], [-0.009, -0.011, 5.781], [-3.844, 0.01, 5.769], [-7.702, -5.434, 5.743], [-3.846, -5.457, 5.799], [-7.72, -6.848, 7.607], [-5.75, -2.694, 7.636], [-3.837, -1.338, 7.696], [-3.864, -6.825, 7.746], [-1.923, -2.713, 7.74], [-7.683, -1.337, 7.735], [-9.635, -8.193, 7.728], [-5.794, -8.196, 7.747], [-7.715, -5.413, 9.426], [-5.788, -4.109, 9.49], [-1.941, -4.072, 9.684], [-3.837, -10.808, 9.664], [-3.85, -5.484, 9.702], [-3.886, -0.079, 9.694], [-5.821, -9.541, 9.721], [-9.56, -9.46, 9.738], [-7.487, -6.642, 11.36], [-5.992, -2.794, 11.409], [-3.971, -1.498, 11.61], [-7.785, -1.184, 11.625], [-1.985, -2.786, 11.677], [-5.797, -8.253, 11.723], [-3.799, -6.753, 11.742], [-9.433, -8.122, 11.746], [-6.596, -4.724, 12.686], [-3.929, -4.386, 13.691], [-7.702, -10.546, 13.807], [-3.838, -8.778, 13.842], [-7.866, -2.55, 14.032], [-7.735, -6.64, 14.245], [-5.164, -2.154, 15.585], [-1.404, -0.088, 15.677], [-5.095, -6.62, 15.796], [-9.241, -4.53, 15.905], [-9.119, -8.819, 15.927], [-2.755, -2.211, 17.614], [-6.558, -0.19, 17.601], [-6.442, -8.788, 17.652], [-2.698, -6.691, 17.785], [-6.507, -4.387, 17.576], [-3.999, -0.019, 19.51], [-3.937, -8.908, 19.58], [-7.774, -6.605, 19.497], [-4.022, -4.462, 19.472], [-7.915, -2.266, 19.476], [-9.167, -4.459, 21.298], [-5.313, -2.285, 21.229], [-1.504, -0.092, 21.453], [-9.05, -8.705, 21.456], [-5.262, -6.709, 21.352]]}, "structure_relaxed_in_r2scan": {"lattice_angstrom": [[-7.693, 0.0, 0.0], [-3.846, -10.879, 0.0], [3.168, 3.629, 37.082]], "species": ["Bi", "Bi", "Bi", "Bi", "Bi", "Er", "Er", "Er", "Er", "Er", "Si", "Si", "Si", "Er", "Si", "Si", "Si", "Si", "Si", "Si", "Si", "Si", "Si", "Si", "Si", "Si", "Si", "Si", "Si", "Si", "Si", "Si", "Si", "Si", "Si", "Si", "Si", "Si", "Si", "Si", "Si", "Si", "Si", "Si", "Si", "Si", "Si", "Si", "Si", "Si", "Si", "Si", "Si", "Si", "Si", "Si", "Si", "Si", "Si", "Si", "Si", "Si", "Si", "Si", "Si", "Si", "Si", "Si", "Si", "Si", "Si", "Si", "Si", "Si", "Si", "Si", "Si", "Si", "Si", "Si", "Si", "Si", "Si", "Si", "Si", "Si", "Si", "Si", "Si", "Si", "Si", "Si", "Si", "Si", "Si", "Si", "Si", "Si", "Si", "Si", "Si", "Si", "Si", "Si", "Si", "Si", "Si", "Si", "Si", "Si", "Si", "Er", "Er", "Er", "Er", "Er", "Bi", "Bi", "Bi", "Bi", "Bi", "Er", "Er", "Er", "Er", "Er", "Bi", "Bi", "Bi", "Bi", "Bi", "Er", "Er", "Er", "Er", "Er"], "cartesian_positions_angstrom": [[-1.971, -3.815, -14.246], [-9.778, -8.127, -14.2], [-5.951, -5.992, -14.095], [-6.022, -10.157, -14.088], [-5.874, -1.498, -13.796], [-3.298, -5.948, -12.48], [-3.031, -1.72, -12.378], [-11.333, -9.955, -12.244], [-7.272, -3.932, -12.254], [-7.569, -8.193, -12.05], [-5.024, -7.69, -11.069], [-0.675, -1.69, -10.935], [-3.97, -3.83, -10.761], [-5.643, -1.613, -10.293], [-8.102, -5.686, -10.032], [-1.735, -3.63, -9.908], [-7.463, -10.776, -9.84], [-9.486, -9.418, -9.87], [-4.37, -5.908, -9.682], [-6.096, -4.328, -9.537], [-5.625, -9.335, -9.515], [-3.863, -10.841, -9.403], [-7.807, -6.752, -7.852], [-3.793, -1.334, -7.819], [-9.637, -8.244, -7.786], [-1.882, -2.712, -7.741], [-5.766, -2.81, -7.665], [-3.824, -6.842, -7.634], [-7.65, -1.372, -7.556], [-5.827, -8.067, -7.59], [-9.603, -9.508, -5.793], [-5.822, -9.528, -5.754], [-5.77, -4.126, -5.736], [-1.919, -4.055, -5.791], [-7.729, -5.462, -5.837], [-3.815, -5.434, -5.765], [-3.877, -0.046, -5.814], [0.004, 0.049, -5.713], [-7.693, -6.8, -3.846], [-3.846, -6.8, -3.846], [-3.846, -1.36, -3.846], [-7.693, -1.36, -3.846], [-5.77, -2.72, -3.846], [-1.923, -2.72, -3.846], [-5.77, -8.159, -3.846], [-9.616, -8.159, -3.846], [-5.77, -4.08, -1.923], [-1.923, -4.08, -1.923], [-5.77, -9.519, -1.923], [-9.616, -9.519, -1.923], [-3.846, 0.0, -1.923], [0.0, 0.0, -1.923], [-3.846, -5.44, -1.923], [-7.693, -5.44, -1.923], [-3.846, -1.36, 0.0], [-7.693, -1.36, 0.0], [-3.846, -6.8, 0.0], [-7.693, -6.8, 0.0], [-5.77, -8.159, 0.0], [-9.616, -8.159, 0.0], [-1.923, -2.72, 0.0], [-5.77, -2.72, 0.0], [-5.77, -9.519, 1.923], [-9.616, -9.519, 1.923], [-1.923, -4.08, 1.923], [-5.77, -4.08, 1.923], [-3.846, -5.44, 1.923], [-7.693, -5.44, 1.923], [0.0, 0.0, 1.923], [-3.846, 0.0, 1.923], [-3.846, -6.8, 3.846], [-7.693, -6.8, 3.846], [-7.693, -1.36, 3.846], [-3.846, -1.36, 3.846], [-1.923, -2.72, 3.846], [-5.77, -2.72, 3.846], [-9.616, -8.159, 3.846], [-5.77, -8.159, 3.846], [-1.93, -4.066, 5.8], [-5.767, -4.081, 5.764], [-9.63, -9.524, 5.788], [-5.766, -9.507, 5.796], [-0.01, -0.011, 5.789], [-3.842, 0.013, 5.771], [-7.7, -5.429, 5.747], [-3.848, -5.453, 5.805], [-7.72, -6.823, 7.628], [-5.749, -2.695, 7.663], [-3.836, -1.335, 7.697], [-3.862, -6.808, 7.762], [-1.927, -2.718, 7.755], [-7.685, -1.34, 7.746], [-9.632, -8.179, 7.736], [-5.794, -8.178, 7.76], [-7.708, -5.393, 9.461], [-5.785, -4.079, 9.552], [-1.945, -4.055, 9.722], [-3.83, -10.806, 9.668], [-3.855, -5.476, 9.73], [-3.883, -0.075, 9.688], [-5.816, -9.537, 9.722], [-9.55, -9.458, 9.733], [-7.489, -6.666, 11.373], [-5.997, -2.743, 11.48], [-3.965, -1.456, 11.632], [-7.799, -1.113, 11.669], [-1.988, -2.765, 11.715], [-5.797, -8.276, 11.752], [-3.809, -6.738, 11.786], [-9.451, -8.121, 11.742], [-6.543, -4.722, 12.69], [-3.909, -4.369, 13.676], [-7.616, -10.471, 13.746], [-3.813, -8.821, 13.807], [-7.864, -2.578, 13.982], [-7.756, -6.63, 14.162], [-5.161, -2.157, 15.531], [-1.38, -0.099, 15.635], [-5.137, -6.664, 15.718], [-9.207, -4.544, 15.846], [-9.105, -8.816, 15.844], [-2.716, -2.234, 17.484], [-6.545, -0.166, 17.502], [-6.468, -8.806, 17.561], [-2.73, -6.695, 17.613], [-6.497, -4.42, 17.462], [-3.994, -0.068, 19.367], [-3.959, -8.89, 19.437], [-7.807, -6.622, 19.356], [-4.015, -4.48, 19.323], [-7.859, -2.275, 19.332], [-9.172, -4.447, 21.093], [-5.249, -2.33, 21.094], [-1.511, -0.125, 21.231], [-9.079, -8.751, 21.212], [-5.3, -6.7, 21.177]]}}, {"contact_face": "(110)", "contact_strains_percent": [0.5, 0.5], "area_angstrom2": 83.7, "formula": "Bi14Er19Si102", "electron_barrier_eV": 0.77, "hole_barrier_eV": 0.35, "interface_energy_J_per_m2": 0.9, "rough_electron_barriers_at_the_semiconductors_upper_and_lower_faces_from_the_field_in_its_middle_eV": [0.65, 0.89], "k_mesh": [4, 4, 1], "largest_force_eV_per_angstrom": 0.107, "relaxation_settled": true, "thickest_mixed_layer_angstrom": 1.5, "contact_atoms": 33, "contact_atoms_over_3.6_angstrom_from_the_semiconductors": 19, "structure_from_the_learned_potential": {"lattice_angstrom": [[7.693, 0.0, 0.0], [0.0, 10.879, 0.0], [2.924, 2.42, 37.199]], "species": ["Bi", "Bi", "Er", "Bi", "Er", "Er", "Si", "Er", "Er", "Er", "Si", "Si", "Si", "Si", "Si", "Si", "Si", "Si", "Si", "Si", "Si", "Si", "Si", "Si", "Si", "Si", "Si", "Si", "Si", "Si", "Si", "Si", "Si", "Si", "Si", "Si", "Si", "Si", "Si", "Si", "Si", "Si", "Si", "Si", "Si", "Si", "Si", "Si", "Si", "Si", "Si", "Si", "Si", "Si", "Si", "Si", "Si", "Si", "Si", "Si", "Si", "Si", "Si", "Si", "Si", "Si", "Si", "Si", "Si", "Si", "Si", "Si", "Si", "Si", "Si", "Si", "Si", "Si", "Si", "Si", "Si", "Si", "Si", "Si", "Si", "Si", "Si", "Si", "Si", "Si", "Si", "Si", "Si", "Si", "Si", "Si", "Si", "Si", "Si", "Si", "Si", "Si", "Si", "Si", "Si", "Si", "Si", "Si", "Si", "Si", "Er", "Er", "Bi", "Bi", "Si", "Er", "Er", "Bi", "Er", "Er", "Er", "Bi", "Bi", "Er", "Bi", "Er", "Bi", "Er", "Bi", "Er", "Bi", "Er", "Bi", "Er", "Bi"], "cartesian_positions_angstrom": [[0.147, 9.67, -14.482], [5.273, 2.284, -14.4], [5.2, 7.849, -14.274], [2.661, 6.052, -14.244], [0.188, 4.138, -14.216], [2.693, 0.548, -13.993], [6.479, 5.963, -12.544], [6.475, 0.392, -12.217], [1.143, 7.897, -12.16], [4.109, 4.137, -12.22], [1.38, 2.529, -11.945], [3.979, 9.499, -11.916], [5.91, 8.049, -11.36], [7.175, 3.958, -11.233], [3.915, 10.899, -9.908], [1.896, 1.398, -9.857], [5.856, 1.526, -9.696], [0.035, 10.812, -9.704], [3.834, 5.367, -9.612], [1.94, 6.77, -9.632], [7.679, 5.43, -9.461], [5.72, 6.762, -9.423], [3.838, 9.581, -7.825], [1.951, 2.675, -7.782], [0.005, 9.548, -7.715], [5.768, 2.71, -7.664], [1.922, 8.17, -7.745], [3.846, 4.07, -7.682], [5.754, 8.229, -7.629], [0.026, 4.023, -7.613], [5.768, 6.804, -5.757], [5.764, 1.33, -5.763], [1.94, 6.832, -5.786], [1.932, 1.363, -5.804], [0.012, 0.002, -5.775], [0.02, 5.453, -5.753], [3.835, -0.017, -5.815], [3.842, 5.437, -5.764], [0.0, 9.519, -3.846], [0.0, 4.08, -3.846], [3.846, 9.519, -3.846], [3.846, 4.08, -3.846], [1.923, 2.72, -3.846], [1.923, 8.159, -3.846], [5.77, 2.72, -3.846], [5.77, 8.159, -3.846], [1.923, 1.36, -1.923], [1.923, 6.8, -1.923], [5.77, 1.36, -1.923], [5.77, 6.8, -1.923], [3.846, 5.44, -1.923], [3.846, 0.0, -1.923], [0.0, 5.44, -1.923], [0.0, 0.0, -1.923], [3.846, 4.08, 0.0], [3.846, 9.519, 0.0], [0.0, 4.08, 0.0], [0.0, 9.519, 0.0], [5.77, 8.159, 0.0], [5.77, 2.72, 0.0], [1.923, 8.159, 0.0], [1.923, 2.72, 0.0], [5.77, 6.8, 1.923], [5.77, 1.36, 1.923], [1.923, 6.8, 1.923], [1.923, 1.36, 1.923], [0.0, 0.0, 1.923], [0.0, 5.44, 1.923], [3.846, 0.0, 1.923], [3.846, 5.44, 1.923], [0.0, 9.519, 3.846], [0.0, 4.08, 3.846], [3.846, 9.519, 3.846], [3.846, 4.08, 3.846], [1.923, 2.72, 3.846], [1.923, 8.159, 3.846], [5.77, 2.72, 3.846], [5.77, 8.159, 3.846], [1.923, 1.36, 5.772], [1.916, 6.796, 5.777], [5.761, 1.352, 5.753], [5.77, 6.796, 5.787], [3.84, 5.443, 5.775], [3.843, -0.01, 5.764], [-0.007, 5.432, 5.783], [-0.002, 0.005, 5.752], [3.865, 9.474, 7.662], [0.004, 9.514, 7.653], [5.732, 2.736, 7.651], [1.907, 2.733, 7.695], [7.668, 4.079, 7.724], [3.82, 4.104, 7.716], [1.917, 8.146, 7.714], [5.794, 8.126, 7.749], [3.819, 10.857, 9.544], [0.02, 0.019, 9.54], [5.766, 1.344, 9.542], [1.956, 1.368, 9.608], [1.885, 6.789, 9.657], [3.827, 5.451, 9.666], [0.008, 5.395, 9.695], [5.765, 6.755, 9.706], [3.556, 9.403, 11.367], [7.578, 9.517, 11.404], [5.791, 2.746, 11.409], [2.142, 2.691, 11.544], [0.123, 3.932, 11.574], [5.587, 8.172, 11.601], [1.714, 8.033, 11.652], [3.926, 4.257, 11.686], [5.431, 0.078, 12.586], [3.384, 6.731, 13.776], [2.893, 1.43, 13.858], [0.583, 5.069, 13.931], [5.805, 8.389, 14.027], [0.848, 9.845, 14.052], [5.589, 3.409, 14.09], [6.866, 1.103, 15.858], [4.425, 10.031, 16.08], [6.815, 6.682, 16.126], [1.667, 3.05, 16.202], [1.898, 8.213, 16.309], [4.21, 4.911, 16.3], [0.49, 10.265, 18.384], [3.079, 1.113, 18.263], [3.082, 6.56, 18.662], [5.642, 8.416, 18.428], [5.622, 2.94, 18.337], [0.421, 4.863, 18.408], [4.349, 10.219, 20.605], [6.857, 1.216, 20.656], [6.871, 6.635, 20.702], [1.738, 8.462, 20.681], [1.766, 2.96, 20.504], [4.416, 4.662, 20.75]]}, "structure_relaxed_in_r2scan": {"lattice_angstrom": [[7.693, 0.0, 0.0], [0.0, 10.879, 0.0], [2.926, 2.405, 36.98]], "species": ["Bi", "Bi", "Er", "Bi", "Er", "Er", "Si", "Er", "Er", "Er", "Si", "Si", "Si", "Si", "Si", "Si", "Si", "Si", "Si", "Si", "Si", "Si", "Si", "Si", "Si", "Si", "Si", "Si", "Si", "Si", "Si", "Si", "Si", "Si", "Si", "Si", "Si", "Si", "Si", "Si", "Si", "Si", "Si", "Si", "Si", "Si", "Si", "Si", "Si", "Si", "Si", "Si", "Si", "Si", "Si", "Si", "Si", "Si", "Si", "Si", "Si", "Si", "Si", "Si", "Si", "Si", "Si", "Si", "Si", "Si", "Si", "Si", "Si", "Si", "Si", "Si", "Si", "Si", "Si", "Si", "Si", "Si", "Si", "Si", "Si", "Si", "Si", "Si", "Si", "Si", "Si", "Si", "Si", "Si", "Si", "Si", "Si", "Si", "Si", "Si", "Si", "Si", "Si", "Si", "Si", "Si", "Si", "Si", "Si", "Si", "Er", "Er", "Bi", "Bi", "Si", "Er", "Er", "Bi", "Er", "Er", "Er", "Bi", "Bi", "Er", "Bi", "Er", "Bi", "Er", "Bi", "Er", "Bi", "Er", "Bi", "Er", "Bi"], "cartesian_positions_angstrom": [[0.115, 9.67, -14.406], [5.233, 2.304, -14.302], [5.211, 7.808, -14.188], [2.611, 6.072, -14.202], [0.116, 4.15, -14.138], [2.666, 0.525, -13.962], [6.438, 5.9, -12.432], [6.441, 0.379, -12.192], [1.127, 7.913, -12.112], [3.984, 4.181, -12.223], [1.385, 2.51, -11.938], [3.963, 9.507, -11.902], [5.901, 8.086, -11.356], [7.163, 3.819, -11.186], [3.927, 10.939, -9.905], [1.915, 1.394, -9.834], [5.895, 1.552, -9.683], [0.071, 10.793, -9.733], [3.858, 5.348, -9.635], [1.951, 6.738, -9.679], [7.676, 5.4, -9.484], [5.734, 6.747, -9.449], [3.846, 9.586, -7.837], [1.96, 2.679, -7.777], [0.01, 9.541, -7.727], [5.781, 2.72, -7.646], [1.927, 8.151, -7.783], [3.856, 4.075, -7.684], [5.762, 8.22, -7.651], [0.034, 4.035, -7.603], [5.765, 6.808, -5.762], [5.769, 1.322, -5.761], [1.947, 6.841, -5.797], [1.935, 1.363, -5.803], [0.02, -0.005, -5.784], [0.025, 5.464, -5.747], [3.835, -0.021, -5.819], [3.843, 5.438, -5.767], [0.0, 9.519, -3.846], [0.0, 4.08, -3.846], [3.846, 9.519, -3.846], [3.846, 4.08, -3.846], [1.923, 2.72, -3.846], [1.923, 8.159, -3.846], [5.77, 2.72, -3.846], [5.77, 8.159, -3.846], [1.923, 1.36, -1.923], [1.923, 6.8, -1.923], [5.77, 1.36, -1.923], [5.77, 6.8, -1.923], [3.846, 5.44, -1.923], [3.846, 0.0, -1.923], [0.0, 5.44, -1.923], [0.0, 0.0, -1.923], [3.846, 4.08, 0.0], [3.846, 9.519, 0.0], [0.0, 4.08, 0.0], [0.0, 9.519, 0.0], [5.77, 8.159, 0.0], [5.77, 2.72, 0.0], [1.923, 8.159, 0.0], [1.923, 2.72, 0.0], [5.77, 6.8, 1.923], [5.77, 1.36, 1.923], [1.923, 6.8, 1.923], [1.923, 1.36, 1.923], [0.0, 0.0, 1.923], [0.0, 5.44, 1.923], [3.846, 0.0, 1.923], [3.846, 5.44, 1.923], [0.0, 9.519, 3.846], [0.0, 4.08, 3.846], [3.846, 9.519, 3.846], [3.846, 4.08, 3.846], [1.923, 2.72, 3.846], [1.923, 8.159, 3.846], [5.77, 2.72, 3.846], [5.77, 8.159, 3.846], [1.927, 1.363, 5.78], [1.921, 6.801, 5.786], [5.764, 1.358, 5.76], [5.776, 6.8, 5.798], [3.847, 5.442, 5.785], [3.849, -0.011, 5.765], [-0.001, 5.433, 5.788], [0.001, 0.004, 5.756], [3.875, 9.476, 7.665], [0.012, 9.524, 7.666], [5.745, 2.739, 7.664], [1.92, 2.738, 7.704], [7.68, 4.082, 7.732], [3.832, 4.113, 7.734], [1.923, 8.147, 7.73], [5.806, 8.127, 7.766], [3.838, 10.845, 9.551], [0.031, 0.029, 9.558], [5.768, 1.358, 9.558], [1.976, 1.369, 9.62], [1.899, 6.8, 9.681], [3.846, 5.454, 9.693], [0.03, 5.389, 9.712], [5.788, 6.765, 9.741], [3.574, 9.445, 11.411], [7.603, 9.541, 11.436], [5.776, 2.739, 11.451], [2.155, 2.693, 11.56], [0.124, 3.914, 11.584], [5.6, 8.188, 11.654], [1.745, 8.045, 11.695], [3.925, 4.271, 11.73], [5.446, 0.082, 12.595], [3.358, 6.7, 13.799], [2.893, 1.407, 13.882], [0.534, 5.075, 13.953], [5.751, 8.401, 14.082], [0.755, 9.916, 14.097], [5.626, 3.35, 14.126], [6.854, 1.109, 15.942], [4.408, 10.05, 16.056], [6.828, 6.693, 16.136], [1.689, 3.069, 16.165], [1.887, 8.242, 16.254], [4.24, 4.89, 16.275], [0.493, 10.224, 18.346], [3.042, 1.132, 18.223], [3.046, 6.561, 18.555], [5.611, 8.425, 18.371], [5.587, 2.959, 18.346], [0.412, 4.837, 18.353], [4.32, 10.234, 20.505], [6.86, 1.175, 20.567], [6.857, 6.625, 20.592], [1.738, 8.435, 20.585], [1.741, 2.967, 20.444], [4.372, 4.709, 20.655]]}}, {"contact_face": "(110)", "contact_strains_percent": [6.6, 6.6], "area_angstrom2": 62.8, "formula": "Bi10Er14Si77", "electron_barrier_eV": 0.68, "hole_barrier_eV": 0.44, "interface_energy_J_per_m2": 0.95, "rough_electron_barriers_at_the_semiconductors_upper_and_lower_faces_from_the_field_in_its_middle_eV": [0.61, 0.74], "k_mesh": [4, 4, 1], "largest_force_eV_per_angstrom": 0.091, "relaxation_settled": true, "thickest_mixed_layer_angstrom": 0.0, "contact_atoms": 24, "contact_atoms_over_3.6_angstrom_from_the_semiconductors": 14, "structure_from_the_learned_potential": {"lattice_angstrom": [[3.846, 5.44, 0.0], [-7.693, 5.44, 0.0], [-2.876, 0.095, 37.321]], "species": ["Bi", "Bi", "Er", "Er", "Er", "Er", "Si", "Si", "Si", "Si", "Si", "Si", "Si", "Si", "Si", "Si", "Si", "Si", "Si", "Si", "Si", "Si", "Si", "Si", "Si", "Si", "Si", "Si", "Si", "Si", "Si", "Si", "Si", "Si", "Si", "Si", "Si", "Si", "Si", "Si", "Si", "Si", "Si", "Si", "Si", "Si", "Si", "Si", "Si", "Si", "Si", "Si", "Si", "Si", "Si", "Si", "Si", "Si", "Si", "Si", "Si", "Si", "Si", "Si", "Si", "Si", "Si", "Si", "Si", "Si", "Si", "Si", "Si", "Si", "Si", "Si", "Si", "Si", "Si", "Si", "Si", "Si", "Si", "Er", "Er", "Er", "Er", "Bi", "Bi", "Er", "Bi", "Er", "Bi", "Er", "Bi", "Er", "Bi", "Er", "Bi", "Er", "Bi"], "cartesian_positions_angstrom": [[-6.059, 5.631, -14.592], [-2.311, 2.792, -14.116], [-4.226, 8.28, -14.127], [-0.663, 5.872, -14.054], [-0.04, 1.265, -12.304], [-4.391, 4.48, -12.259], [-2.214, 7.481, -11.946], [0.14, 4.328, -11.629], [-5.656, 8.285, -11.464], [-3.64, 9.381, -11.463], [-1.962, 3.262, -11.314], [-1.97, 6.749, -9.693], [1.939, 6.857, -9.7], [0.019, 5.489, -9.607], [-5.715, 6.799, -9.593], [-3.804, 10.863, -9.582], [-3.839, 5.339, -9.603], [-1.923, 8.142, -7.763], [-1.888, 2.742, -7.719], [1.905, 2.738, -7.682], [0.017, 4.127, -7.689], [-3.846, 9.505, -7.667], [-3.854, 4.058, -7.667], [-1.932, 6.808, -5.798], [-5.764, 6.801, -5.769], [-1.91, 1.371, -5.785], [-3.845, 5.433, -5.763], [0.004, 0.008, -5.76], [0.003, 5.462, -5.759], [-3.846, 4.08, -3.846], [-3.846, 9.519, -3.846], [0.0, 4.08, -3.846], [-1.923, 8.159, -3.846], [1.923, 2.72, -3.846], [-1.923, 2.72, -3.846], [-1.923, 6.8, -1.923], [-5.77, 6.8, -1.923], [-1.923, 1.36, -1.923], [-3.846, 5.44, -1.923], [0.0, 0.0, -1.923], [0.0, 5.44, -1.923], [-3.846, 4.08, 0.0], [-3.846, 9.519, 0.0], [0.0, 4.08, 0.0], [-1.923, 8.159, 0.0], [1.923, 2.72, 0.0], [-1.923, 2.72, 0.0], [-1.923, 6.8, 1.923], [-5.77, 6.8, 1.923], [-1.923, 1.36, 1.923], [-3.846, 5.44, 1.923], [0.0, 0.0, 1.923], [0.0, 5.44, 1.923], [-3.846, 4.08, 3.846], [-3.846, 9.519, 3.846], [0.0, 4.08, 3.846], [-1.923, 8.159, 3.846], [1.923, 2.72, 3.846], [-1.923, 2.72, 3.846], [-1.924, 6.794, 5.759], [-5.788, 6.787, 5.776], [-1.916, 1.374, 5.784], [-3.852, 5.443, 5.76], [-0.018, -0.015, 5.777], [0.009, 5.448, 5.769], [-3.85, 4.074, 7.673], [-1.931, 8.163, 7.668], [-3.881, 9.484, 7.693], [-1.911, 2.74, 7.721], [0.014, 4.097, 7.7], [1.889, 2.682, 7.725], [-1.941, 6.798, 9.57], [-3.866, 5.422, 9.587], [0.042, 5.52, 9.593], [-3.898, 10.784, 9.65], [-5.833, 6.719, 9.648], [-1.881, 1.433, 9.691], [-4.003, 9.258, 11.475], [-1.795, 2.994, 11.548], [-1.992, 7.985, 11.586], [-3.855, 4.257, 11.62], [0.128, 4.22, 11.545], [-5.898, 7.951, 11.668], [0.34, 6.827, 12.831], [-6.202, 5.292, 13.011], [0.341, 3.148, 14.262], [-2.989, 6.108, 14.22], [2.605, 5.708, 14.601], [-1.12, 8.642, 14.92], [-3.306, 9.793, 16.777], [-1.389, 4.49, 16.527], [0.716, 7.055, 16.779], [-5.211, 7.11, 16.359], [0.533, 3.098, 18.719], [-1.281, 8.452, 18.811], [-3.235, 5.761, 18.831], [2.56, 5.735, 18.872], [0.61, 7.175, 20.911], [-5.223, 7.151, 20.887], [-3.114, 9.777, 20.894], [-1.37, 4.453, 21.086]]}, "structure_relaxed_in_r2scan": {"lattice_angstrom": [[3.846, 5.44, 0.0], [-7.693, 5.44, 0.0], [-2.882, 0.193, 37.144]], "species": ["Bi", "Bi", "Er", "Er", "Er", "Er", "Si", "Si", "Si", "Si", "Si", "Si", "Si", "Si", "Si", "Si", "Si", "Si", "Si", "Si", "Si", "Si", "Si", "Si", "Si", "Si", "Si", "Si", "Si", "Si", "Si", "Si", "Si", "Si", "Si", "Si", "Si", "Si", "Si", "Si", "Si", "Si", "Si", "Si", "Si", "Si", "Si", "Si", "Si", "Si", "Si", "Si", "Si", "Si", "Si", "Si", "Si", "Si", "Si", "Si", "Si", "Si", "Si", "Si", "Si", "Si", "Si", "Si", "Si", "Si", "Si", "Si", "Si", "Si", "Si", "Si", "Si", "Si", "Si", "Si", "Si", "Si", "Si", "Er", "Er", "Er", "Er", "Bi", "Bi", "Er", "Bi", "Er", "Bi", "Er", "Bi", "Er", "Bi", "Er", "Bi", "Er", "Bi"], "cartesian_positions_angstrom": [[-5.984, 5.615, -14.482], [-2.24, 2.764, -14.132], [-4.176, 8.279, -14.056], [-0.586, 5.85, -13.989], [0.026, 1.244, -12.26], [-4.291, 4.399, -12.219], [-2.146, 7.487, -11.939], [0.138, 4.297, -11.602], [-5.654, 8.294, -11.461], [-3.64, 9.376, -11.482], [-1.941, 3.179, -11.343], [-2.0, 6.734, -9.679], [1.918, 6.83, -9.709], [-0.011, 5.48, -9.6], [-5.746, 6.842, -9.571], [-3.797, 10.846, -9.579], [-3.919, 5.379, -9.619], [-1.939, 8.141, -7.761], [-1.908, 2.745, -7.738], [1.879, 2.752, -7.666], [-0.002, 4.136, -7.678], [-3.859, 9.504, -7.653], [-3.879, 4.068, -7.698], [-1.946, 6.811, -5.796], [-5.767, 6.8, -5.767], [-1.925, 1.378, -5.793], [-3.85, 5.419, -5.774], [-0.005, 0.012, -5.758], [-0.015, 5.468, -5.756], [-3.846, 4.08, -3.846], [-3.846, 9.519, -3.846], [0.0, 4.08, -3.846], [-1.923, 8.159, -3.846], [1.923, 2.72, -3.846], [-1.923, 2.72, -3.846], [-1.923, 6.8, -1.923], [-5.77, 6.8, -1.923], [-1.923, 1.36, -1.923], [-3.846, 5.44, -1.923], [0.0, 0.0, -1.923], [0.0, 5.44, -1.923], [-3.846, 4.08, 0.0], [-3.846, 9.519, 0.0], [0.0, 4.08, 0.0], [-1.923, 8.159, 0.0], [1.923, 2.72, 0.0], [-1.923, 2.72, 0.0], [-1.923, 6.8, 1.923], [-5.77, 6.8, 1.923], [-1.923, 1.36, 1.923], [-3.846, 5.44, 1.923], [0.0, 0.0, 1.923], [0.0, 5.44, 1.923], [-3.846, 4.08, 3.846], [-3.846, 9.519, 3.846], [0.0, 4.08, 3.846], [-1.923, 8.159, 3.846], [1.923, 2.72, 3.846], [-1.923, 2.72, 3.846], [-1.931, 6.798, 5.765], [-5.784, 6.79, 5.781], [-1.921, 1.373, 5.781], [-3.854, 5.436, 5.77], [-0.017, -0.012, 5.772], [0.001, 5.446, 5.78], [-3.861, 4.076, 7.69], [-1.941, 8.16, 7.678], [-3.885, 9.499, 7.692], [-1.92, 2.736, 7.712], [0.01, 4.092, 7.716], [1.89, 2.686, 7.73], [-1.945, 6.803, 9.593], [-3.878, 5.42, 9.617], [0.022, 5.494, 9.631], [-3.9, 10.79, 9.656], [-5.834, 6.747, 9.667], [-1.902, 1.424, 9.672], [-3.967, 9.3, 11.522], [-1.839, 2.927, 11.544], [-1.995, 7.961, 11.642], [-3.844, 4.234, 11.656], [0.063, 4.198, 11.621], [-5.88, 7.99, 11.696], [0.298, 6.795, 12.86], [-6.122, 5.311, 13.014], [0.417, 3.125, 14.295], [-2.973, 6.053, 14.149], [2.626, 5.763, 14.575], [-1.133, 8.632, 14.951], [-3.316, 9.791, 16.715], [-1.304, 4.539, 16.489], [0.769, 7.138, 16.727], [-5.188, 7.099, 16.365], [0.583, 3.104, 18.671], [-1.27, 8.468, 18.817], [-3.257, 5.759, 18.742], [2.571, 5.752, 18.783], [0.629, 7.103, 20.825], [-5.206, 7.145, 20.795], [-3.176, 9.796, 20.825], [-1.354, 4.458, 20.955]]}}], "notes_on_the_results": {"notes": ["at hole barriers under 0.25 eV the Fermi level is inside r²SCAN's own valence band, whose holes may hold the barrier up", "the search could add or remove atoms at the chemical potentials given, as if from a reservoir, and the interface energy includes what that gained; had the two crystals been their only source, with pure elements left over, the same cells would give 1.43 J/m², or less if those elements reacted in turn"]}, "run_times": ["structure search with the learned potential PET-MAD, 3 runs (101 to 136 atoms): 302 to 726 s each on 16 vCPUs (AMD EPYC).", "r²SCAN relaxation in our DFT code, 3 runs (101 to 136 atoms): 101 to 385 s each on 16 vCPUs (AMD EPYC, Intel Xeon).", "r²SCAN single point in our DFT code (136 atoms): 644 s on 16 vCPUs (Intel Xeon).", "r²SCAN single point in our DFT code, 2 runs (101 to 135 atoms): 59 to 187 s each on 16 vCPUs (AMD EPYC, Intel Xeon)."]}